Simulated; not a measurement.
{"formula": "Rb2KMg3H9", "space_group": "R-3m", "property": "spin–orbit splittings at the band edges", "method": {"name": "r²SCAN with spin–orbit coupling", "program": "dft", "known_error": "In our tests on 11 semiconductors with no atom heavier than tellurium, r²SCAN's split-off energies were typically 5% under the measured ones (in Carrier and Wei, arXiv:cond-mat/0403409), while its gaps are usually too narrow, and its spin splittings have had only one test against measurement (Sakano et al., arXiv:1205.3005)."}, "notes": ["The bands, and so the gap, were made self-consistent with spin–orbit coupling, with no atom moved.", "The crystal has an inversion, which with time reversal keeps every level twofold, so no band's spins are split.", "Coordinates of k are in the reciprocal axes of the conventional cell.", "The remaining notes are on the crystal's structure and ground state.", "The gap in r²SCAN is typically 20 to 30% too narrow, by our tests."], "structure": {"cell": {"a": 5.912, "c": 21.936}, "sites": [["Rb", "6c", 0, 0, 0.2146], ["K", "3a", 0, 0, 0], ["Mg", "3b", 0, 0, 0.5], ["Mg", "6c", 0, 0, 0.3786], ["H", "9e", 0.5, 0, 0], ["H", "18h", 0.1442, 0.8558, 0.5592]], "relaxed_in": "r²SCAN", "starting_structure": "a calculated one, made by putting other elements into a structure from the Materials Project or the Crystallography Open Database and relaxing it with the learned potential PET-OMat"}, "values": {"r²SCAN_gap_without_the_coupling_eV": 3.53, "r²SCAN_gap_with_the_coupling_eV": 3.53, "valence_top_at": "zone-boundary point k = (0.5, 0, 0.5)", "conduction_bottom_at": "zone-boundary point k = (0, 0, 1.5)", "valence_spin_splitting_meV": 0, "valence_spin_splitting_coefficient_α_eV_Å": 0, "conduction_spin_splitting_meV": 0, "conduction_spin_splitting_coefficient_α_eV_Å": 0}, "ground_state": {"method": "r²SCAN", "program": "dft", "energy_above_hull_meV_per_atom": 14, "magnetic_order": "none"}, "notes_on_the_results": {"notes": ["Without the coupling, neither edge is a threefold level that lies clear of the other bands, so no split-off energy is given."]}, "run_times": {"this_property": ["r²SCAN+SOC single point with band energies (15 atoms, 50 k-points, with a search for the band edges over many further k-points): 7 s on 16 vCPUs (Intel Xeon)."]}}